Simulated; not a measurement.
{"formula": "Fe2TeO6", "space_group": "P4_2/mnm", "property": "core-level binding energy in X-ray photoemission", "of": {"line": "Te 3d5/2"}, "method": {"name": "r²SCAN+U (U = 2.5 eV on Fe) without the valence electrons' spin–orbit coupling, with a core electron taken out of one atom in a supercell of 72 atoms, and the valence electrons relaxed (ΔSCF)", "program": "dft", "known_error": "We have set no line with a U against a measurement. Without one, r²SCAN's own energies in crystals with a gap were usually too high, by up to 1.3 eV for a 1s line and 3.8 for others."}, "notes": ["The spins were started in the crystal's antiferromagnetic order.", "Counted from the valence band's top, an energy tells as much of that top as of the atom's charge, and a spectrum that is counted from the Fermi level would lie higher.", "The energies are the calculation's own, with no measured line to set their scale. In the supercell, the DFT code's search for a lower state of the electrons was off. Satellites, vibrations and surfaces are left out.", "The remaining notes are on the crystal's structure and ground state.", "In our tests on oxides, the gap in r²SCAN with a U missed measured ones by 0.5 eV on average, and was about as often too wide as too narrow.", "r²SCAN+U can choose the wrong magnetic order, or give one to a crystal that really has none."], "values": {"binding_energy_from_the_valence_band_top_eV": 574.24, "counted_from": "the valence band's top"}, "structure": {"cell": {"a": 4.618, "c": 9.126}, "sites": [["Fe", "4e", 0, 0, 0.3348], ["Te", "2a", 0, 0, 0], ["O", "4f", 0.2961, 0.2961, 0], ["O", "8j", 0.3077, 0.3077, 0.3396]], "relaxed_in": "r²SCAN+U (U = 2.5 eV on Fe)", "starting_structure": "a measured one from the Crystallography Open Database"}, "ground_state": {"method": "r²SCAN+U", "program": "dft", "energy_above_hull_meV_per_atom": 0, "magnetic_order": "antiferromagnetic"}, "notes_on_the_results": {"notes": ["The same calculation in plain r²SCAN gives 574.41 eV.", "The hole leaves the supercell charged. The DFT code adds 0.34 eV for its periodic images, with the electrons' permittivity of 6.4 to 7.2 that it gives in PBEsol+U."]}, "run_times": {"this_property": ["r²SCAN+U single point (18 atoms, 36 k-points, spin-polarised): 9 s on 4 vCPUs (AMD EPYC).", "PBEsol+U DFPT permittivity and Born charges with their ground state (18 atoms, 100 k-points, 400-point k-mesh for the field's response in a reduced basis, spin-polarised): 2.0 min on 16 vCPUs (AMD EPYC).", "pydefect, image-charge correction: 2 s on 4 vCPUs (AMD EPYC).", "r²SCAN+U ΔSCF core-level binding energy from a ground state and a core-hole run (72 atoms, 9 k-points, spin-polarised): 2.3 min on 16 vCPUs (AMD EPYC).", "r²SCAN single point (18 atoms, 36 k-points, spin-polarised): 9 s on 4 vCPUs (AMD EPYC).", "r²SCAN ΔSCF core-level binding energy from a ground state and a core-hole run (72 atoms, 9 k-points, spin-polarised): 90 s on 16 vCPUs (AMD EPYC).", "Together these used 94 vCPU-minutes."]}}